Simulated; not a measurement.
{"formula": "NbRhAl", "space_group": "P6_3/mmc", "property": "plasma frequency and Fermi velocity", "method": {"name": "r²SCAN", "program": "The DFT code and BoltzTraP2 26.3.1", "known_error": "In our tests on 28 metals, its plasma frequencies missed the measured ones by 13% in the median and were mostly too high, most of all in the magnets Fe and FeSn, at 1.7 and 2.6 times the measured."}, "notes": ["BoltzTraP2 interpolated the bands from 2898 irreducible k-points. The sums over the Fermi surface are at 300 K, without spin–orbit coupling. The plasma frequency is Drude's, unscreened. All electrons are taken to have one mean free path λ, which isn't calculated. Correlations that make electrons heavier are left out."], "values": {"plasma_frequency_eV": 4.94, "rms_fermi_velocity_1e5_m_per_s": 5.9, "resistivity_times_mean_free_path_1e-16_ohm_m2": 12.9, "lowest_plasma_frequency_eV": 4.02, "highest_plasma_frequency_eV": 6.4, "resistivity_times_mean_free_path_along_best_axis_1e-16_ohm_m2": 9.8, "resistivity_times_mean_free_path_along_worst_axis_1e-16_ohm_m2": 15.2}, "structure": {"cell": {"a": 4.492, "c": 5.218}, "sites": [["Nb", "2a", 0, 0, 0], ["Rh", "2c", "1/3", "2/3", 0.25], ["Al", "2d", "1/3", "2/3", 0.75]], "relaxed_in": "r²SCAN", "starting_structure": "a calculated one from the Alexandria database"}, "ground_state": {"method": "r²SCAN", "program": "dft", "energy_above_hull_meV_per_atom": 91, "magnetic_order": "none"}, "notes_on_the_results": {"notes": ["The plasma frequency is 4.02 eV in the ab plane and 6.40 along c, with a root mean square of 4.94. On their own k-mesh, these sums have 0.41 states per eV and atom at the Fermi level.", "The resistivity times λ is 15.2 × 10⁻¹⁶ Ω m² in the ab plane and 9.80 along c, with a harmonic mean of 12.9."]}, "run_times": {"this_property": ["r²SCAN single point with band energies, 6 runs (6 atoms, 648 k-points): from 7 s (bands at 80 k-points) to 12 s (bands at 320 k-points) on 4 vCPUs (AMD EPYC), summing to 57 s.", "r²SCAN single point with band energies, 4 runs (6 atoms, 648 k-points): from 5 s (bands at 480 k-points) to 16 s (bands at 1,105 k-points) on 16 vCPUs, summing to 38 s.", "BoltzTraP2, band interpolation and Boltzmann transport, 5 runs (6 atoms, 7 bands): from 7 s (80 irreducible k-points) to 90 s (2,898 irreducible k-points) on 4 vCPUs (AMD EPYC), summing to 2.2 min.", "Together these used 23 vCPU-minutes."]}}